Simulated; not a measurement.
{"formula": "LaRhBi2", "space_group": "P4/nmm", "property": "relaxed structure and formation energy", "method": {"name": "r²SCAN+rVV10", "program": "dft", "known_error": "On compounds with a large volume per atom in our tests, it missed measured formation enthalpies by 0.06 eV per atom and volumes by 1.7% on average. Its competing phases and elements may have used one too. Put on one zero, their energies agreed within 0.13 meV per atom in nine of ten, but about one magnetic run in fifty ended in another state."}, "notes": ["A learned potential took the relaxation's first steps, and DFT finished it. No distortion of lower symmetry was looked for, except any that an order of spins or orbitals brings, so the crystal may be unstable against one.", "The values with spin–orbit coupling rest on a further run, with no atom moved and the spins started along c. All the others leave it out. In our tests on four compounds of Pb, formation energies lay 0.12 eV per atom below measured enthalpies on average without the coupling, and 0.03 below with it.", "The hull is built from a list of measured and predicted phases of these elements, in the same method. Most of those were relaxed by a learned potential and then loosely by DFT, which in a few left the potential's cell as it was.", "In our tests the cohesive energies of 22 transition metals missed by 0.4 eV per atom on average, and a compound carries its elements' errors in proportion.", "Without spin–orbit coupling, which lowers free atoms of Tl, Pb, Bi and Po, the cohesive energy is too high.", "The states at the Fermi level are averaged over about 0.1 eV.", "A label such as Bi1 counts that element's sites, in the structure's order.", "The formation energy is relative to double hcp La, fcc Rh and rhombohedral Bi.", "Our list of phases has no other structure of this formula, so none was compared.", "The magnetic orders were compared without spin–orbit coupling, which is strong on Rh, and can change which is lowest."], "caution": "Some of these results are doubtful; see the notes after them.", "structure": {"origin_choice": 2, "cell": {"a": 4.6, "c": 10.019}, "sites": [["La", "2c", 0.25, 0.25, 0.2356], ["Rh", "2a", 0.75, 0.25, 0], ["Bi", "2b", 0.75, 0.25, 0.5], ["Bi", "2c", 0.25, 0.25, 0.8499]], "relaxed_in": "r²SCAN+rVV10", "before_relaxation": {"source": "a calculated one from the Alexandria database", "space_group": "P4/nmm", "origin_choice": 2, "cell": {"a": 4.654, "c": 10.036}, "sites": [["La", "2c", 0.25, 0.25, 0.231], ["Rh", "2a", 0.75, 0.25, 0], ["Bi", "2b", 0.75, 0.25, 0.5], ["Bi", "2c", 0.25, 0.25, 0.8478]]}}, "values": {"formation_energy_eV_per_atom": -0.732, "energy_above_hull_meV_per_atom": 21, "cohesive_energy_eV_per_atom": 4.52, "band_gap_eV": 0.0, "states_at_fermi_level_per_eV_per_atom": 0.57, "unenhanced_sommerfeld_coefficient_mJ_per_K2_per_mol_of_atoms": 1.35, "density_g_per_cm3": 10.34, "volume_Å3_per_atom": 26.5, "magnetic_order": "ferromagnetic", "kind_of_order_is_decided_in_this_method": false, "net_moment_μB_per_formula_unit": 0.43, "formation_energy_with_spin_orbit_eV_per_atom": -0.709, "band_gap_with_spin_orbit_eV": 0.0, "states_at_fermi_level_with_spin_orbit_per_eV_per_atom": 0.54, "dimensions_of_bonding": 3, "is_polar": false, "nearest_neighbours_Å": {"Rh–Bi": 2.75, "Bi–Bi": 3.25, "La–Rh": 3.3}, "neighbours": {"La": "4 Rh at 3.30 Å and 8 Bi (4 at 3.36 and 4 at 3.51 Å) [1 more Bi at 3.86 Å]", "Rh": "4 Bi at 2.75 Å, 4 Rh at 3.25 Å and 4 La at 3.30 Å", "Bi1": "4 Bi at 3.25 Å and 4 La at 3.51 Å", "Bi2": "4 Rh at 2.75 Å and 4 La at 3.36 Å [1 more La at 3.86 Å]"}, "lowest_mixture_of_other_formulas": [{"formula": "LaBi", "space_group": "Fm-3m", "share_of_atoms": 0.5, "formation_energy_eV_per_atom": -1.305, "structure_is_from": "the Materials Project"}, {"formula": "RhBi", "space_group": "P6_3/mmc", "share_of_atoms": 0.5, "formation_energy_eV_per_atom": -0.202, "structure_is_from": "the Materials Project"}], "energy_above_that_mixture_meV_per_atom": 21}, "notes_on_the_results": {"notes": ["The relaxed crystal is itself among the listed phases, one from Alexandria.", "The magnetic order is undecided, since the lowest states are too close to rank with confidence. DFT often gives a metal weak moments that the real one lacks, so this one's may not be real."]}, "run_times": {"relaxation_and_ground_state": ["The learned potential PET-MAD, first guess at the structure, which DFT may not use (8 atoms): 10 s on 4 vCPUs (Intel Xeon).", "r²SCAN+rVV10 single point, 8 runs (8 atoms): from 7 s (75 k-points, spin-polarised) to 23 s (512 k-points, spin-polarised) on 4 vCPUs (AMD EPYC), summing to 2.2 min.", "r²SCAN+rVV10 single point, 9 runs (spin-polarised): from 12 s (16 atoms, 100 k-points, light settings) to 28 s (32 atoms, 72 k-points, light settings) on 16 vCPUs (AMD EPYC), summing to 2.6 min.", "r²SCAN+rVV10 relaxation (8 atoms, 192 k-points, spin-polarised, 6 steps): 15 s on 16 vCPUs (AMD EPYC).", "r²SCAN+rVV10 single point (8 atoms, 216 k-points, spin-polarised, light settings): 87 s on 4 vCPUs (AMD EPYC).", "r²SCAN+rVV10 single point with band energies (8 atoms, 512 k-points, bands at 121 k-points, spin-polarised): 1.7 min on 4 vCPUs (Intel Xeon Platinum 8488C).", "r²SCAN+rVV10 single point with density of states (8 atoms, 147 k-points, 1,176-point k-mesh for the density of states, spin-polarised): 9 s on 16 vCPUs (AMD EPYC).", "r²SCAN+rVV10+SOC single point with density of states (8 atoms, 147 k-points, 1,176-point k-mesh for the density of states): 1.7 min on 16 vCPUs (AMD EPYC).", "Together these used 98 vCPU-minutes."]}}